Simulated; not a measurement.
{"formula": "LiAlS3O6Cl4", "space_group": "Pnma", "property": "band gap", "method": {"name": "HSE06, without phonons or spin–orbit coupling, but for the values that name the coupling", "program": "dft", "known_error": "In our tests on crystals other than halides to which it gave 4 to 6 eV, HSE06 missed 14 measured band gaps by 0.4 eV on average, nearly always too narrow, and 28 edges of absorption by as much, either way."}, "notes": ["Coordinates of k are in the reciprocal axes of the conventional cell."], "structure": {"cell": {"a": 9.382, "b": 9.806, "c": 12.847}, "sites": [["Li", "4c", 0.1221, 0.25, 0.2443], ["Al", "4c", 0.2302, 0.25, 0.6329], ["S", "4c", 0.3701, 0.25, 0.0605], ["S", "8d", 0.13, 0.5396, 0.8659], ["Cl", "4c", 0.2723, 0.25, 0.7968], ["Cl", "4c", 0.4284, 0.25, 0.5471], ["Cl", "8d", 0.1118, 0.072, 0.5917], ["O", "4c", 0.2282, 0.25, 0.104], ["O", "4c", 0.4863, 0.25, 0.1336], ["O", "8d", 0.0074, 0.0794, 0.1747], ["O", "8d", 0.2475, 0.1056, 0.3206]], "relaxed_in": "r²SCAN+rVV10", "starting_structure": "a measured one from the Crystallography Open Database"}, "values": {"band_gap_eV": 4.09, "gap_type": "direct", "valence_top_at": "Γ", "conduction_bottom_at": "Γ", "least_direct_gap_eV": 4.09, "band_gap_with_spin_orbit_eV": 4.08}, "ground_state": {"method": "r²SCAN+rVV10", "program": "dft", "energy_above_hull_meV_per_atom": 90, "band_gap_eV": 3.02, "magnetic_order": "none"}, "notes_on_the_results": {"notes": ["The valence bands are as high at a point near k = (0, 0.27, 0), to within 0.01 eV.", "The gap with spin–orbit coupling is HSE06's, less the 0.01 eV that the coupling takes from the gap in r²SCAN on this structure.", "The remaining notes are on the crystal's structure and ground state.", "Its volume ends 8% smaller than in the measured structure from which it began. The calculation leaves out thermal and zero-point expansion."]}, "run_times": {"this_property": ["HSE06 single point with band energies (60 atoms, 4 k-points, bands at 8 k-points): 53 s on 32 vCPUs (AMD EPYC).", "r²SCAN single point (60 atoms, 8 k-points): 20 s on 4 vCPUs (AMD EPYC).", "r²SCAN single point (60 atoms, 36 k-points): 16 s on 16 vCPUs (AMD EPYC).", "r²SCAN single point with band energies, 2 runs (60 atoms, 8 k-points): 21 s (bands at 17 k-points) and 45 s (bands at 47 k-points) on 16 vCPUs (AMD EPYC).", "r²SCAN+SOC single point with band energies (60 atoms, 8 k-points, with a search for the band edges over many further k-points): 52 s on 16 vCPUs (AMD EPYC).", "Together these used 65 vCPU-minutes.", "Of these, the runs added for a study of the band edges with spin–orbit coupling (methods run: r²SCAN, r²SCAN+SOC) used 37 vCPU-minutes.", "A calculation may also rest on runs that weren't added for it."]}}